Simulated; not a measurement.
{"formula": "CaRh6Sb3As", "space_group": "P-6m2", "property": "optical response and colour of a metal", "method": {"name": "r²SCAN", "program": "dft", "known_error": "In our tests on 21 metals, its reflectance near 633 nm missed the measured one by 4 percentage points in the median, but by 19 to 28 in copper, TiN and AuAl₂, and in an earlier test by 38 in VN."}, "notes": ["The spectrum is that of independent particles, without local fields or spin–orbit coupling. The free electrons' damping isn't calculated, but taken as 0.1 eV. The transitions between bands are smeared by 0.1 eV, and their lifetimes, which would smooth peaks and dips, are left out.", "A reflectance is a flat surface's at normal incidence, and the colour is that of its mirror reflection in daylight. They and ε are means over polarisations. The film is free-standing and has that mean ε, and the sunlight is AM1.5G. The sphere is far smaller than the wavelength, and a value for a range is a mean over photon energy.", "The lowest plasmon is taken as the first energy at which ε₁ rises through zero with an ε₂ under 2, or under 5 if that zero is sharp. The strongest peak of energy loss can lie far higher. Over 8 eV ε₁ often grazes zero, so the plasmon can be many eV wide, and another zero could have counted. Its energy hasn't been tested against measurement."], "structure": {"cell": {"a": 7.503, "c": 3.925}, "sites": [["Ca", "1a", 0, 0, 0], ["Rh", "3j", 0.529, 0.471, 0], ["Rh", "3k", 0.207, 0.793, 0.5], ["Sb", "3k", 0.8114, 0.1886, 0.5], ["As", "1c", "1/3", "2/3", 0]], "relaxed_in": "r²SCAN", "starting_structure": "a calculated one from the Open Quantum Materials Database"}, "values": {"unscreened_plasma_energy_of_free_electrons_eV": 3.07, "polarisation_of_plasmon_and_onset": "none, as they are those of the mean ε", "lowest_plasmon_eV": 18.57, "interband_onset_eV": null, "reflectance_percent": {"450 nm": 49, "550 nm": 52, "633 nm": 49, "650 nm": 49}, "permittivity_at_633_nm": {"ε1": 7.1, "ε2": 20}, "interband_ε2": {"0.5 eV": 31, "0.75 eV": 25, "1 eV": 21, "1.25 eV": 25, "1.5 eV": 21, "2 eV": 20, "3 eV": 13, "5 eV": 8.2}, "colour_CIELAB": {"L*": 77, "a*": -3, "b*": 2, "C*": 3}, "sunlight_absorbed_by_an_opaque_piece_percent": 48, "daylight_through_a_10_nm_film_percent": 21, "width_of_hyperbolic_range_eV": 0.0, "absorption_of_a_small_sphere_in_water_um2_per_um3": {"400 to 700 nm": 14, "700 to 1350 nm": 4.8}, "mean_interband_ε2_from_800_to_2500_nm": 24}, "ground_state": {"method": "r²SCAN", "program": "dft", "energy_above_hull_meV_per_atom": 23, "magnetic_order": "none"}, "notes_on_the_results": {"notes": ["The free electrons' plasma energy is 3.07 eV (3.1 across c and 3.0 along c). The mean ε₁ first rises through zero at 0.65 eV, but with an ε₂ of 27 that is too damped to count as a plasmon. The lowest zero that is sharp, or has little loss, is the plasmon at 18.57 eV.", "The mean ε₂ of the transitions between bands is already over 1 at 0.3 eV, the lowest energy that is looked at, so no onset is given. A clear window, in which it stays under 1 just above the plasmon, is looked for only where the plasmon lies under 5 eV.", "The absorption of a small sphere of it in water has no strong, clear peak between 0.5 and 5 eV, but rises to 56 μm² per μm³ by 5 eV. The sphere's plasmon needs ε₁ near −3.5 and a small ε₂.", "From 2.40 eV to 3.35 eV, ε₁ is negative for one polarisation and positive for another, and that is the widest of several such stretches. But to count as hyperbolic it has to be larger in size than ε₂ in both, and no such range is 0.05 eV wide. Within that stretch it comes nearest at 2.60 eV, where ε is −1.5 + 17i across c and 2.1 + 19i along c."]}, "run_times": {"this_property": ["r²SCAN single point with independent-particle optics (11 atoms, 396 k-points, 180 bands, k·p interpolation between the k-points): 2.3 min on 4 vCPUs (AMD EPYC)."]}}